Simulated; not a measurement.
{"formula": "YP3O9", "space_group": "C222_1", "property": "Bader charges", "method": {"name": "r²SCAN, with Bader's analysis of the density", "program": "our DFT code", "known_error": "In our tests on over 100 crystals, our DFT code's and VASP's mean charges of an element differed by 0.01 e in the median, and by about 0.3 e at most, in perchlorates, where our DFT code's match a calculation with all the electrons."}, "notes": ["Sites are numbered by element in the order of the structure's list, and are given only where an element's atoms differ by 0.05 e or more.", "A Bader charge is not an oxidation state: in a salt it's usually smaller, and in an alloy it also counts how the atoms share the space.", "Our own script averages the atoms' charges, and gives any maximum of the density on a bond between two like atoms of a non-metal or metalloid to those atoms.", "The remaining notes are on the crystal's structure and ground state.", "The gap in r²SCAN is typically 20 to 30% too narrow, by our tests."], "values": {"mean_charges_e": {"Y": 2.42, "P": 3.9, "O": -1.57}, "charges_of_unlike_sites_e": {"O1": -1.62, "O2": -1.55, "O3": -1.61, "O4": -1.55, "O5": -1.54}, "mean_basin_volumes_Å3": {"Y": 12.3, "P": 2.8, "O": 15.8}}, "structure": {"cell": {"a": 8.402, "b": 10.953, "c": 7.153}, "sites": [["Y", "4a", 0.1237, 0, 0], ["P", "4a", 0.7495, 0, 0], ["P", "8c", 0.0136, 0.3229, 0.457], ["O", "4b", 0, 0.3748, 0.25], ["O", "8c", 0.0163, 0.19, 0.0358], ["O", "8c", 0.1368, 0.3896, 0.9502], ["O", "8c", 0.1516, 0.0213, 0.6723], ["O", "8c", 0.1623, 0.3726, 0.5385]], "relaxed_in": "r²SCAN", "starting_structure": "a calculated one from the Alexandria database"}, "ground_state": {"method": "r²SCAN", "program": "our DFT code", "energy_above_hull_meV_per_atom": 11, "magnetic_order": "none"}, "notes_on_the_results": {"notes": ["The remaining notes are on the crystal's structure and ground state.", "The crystal lies 11 meV per atom above another structure of this formula, a measured one (COD 1533452) in space group P2_1/m."]}, "run_times": {"this_property": ["Our DFT code, r²SCAN single point with Bader charges (26 atoms, 128 k-points): 25 s on 16 vCPUs (AMD EPYC)."]}}